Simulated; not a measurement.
{"material": "AlN with Zn on 8.33% of the cation sites and Ti on 8.33% of the cation sites, as a (0001) film at +3% biaxial strain", "wanted": "its permittivity, stiffness and piezoelectric constants", "series": ["AlN with 4 X on cation sites and 4 Ti on cation sites, in a cell of 48 formula units, as a film at +3% strain: the element X changes", "AlN with 4 Zn on cation sites and 4 Ti on cation sites, in a cell of 48 formula units, as a film: the strain changes", "AlN with 4 Zn on cation sites and 4 X on cation sites, in a cell of 48 formula units, as a film at +3% strain: the element X changes", "AlN with n Zn on cation sites and n Ti on cation sites, in a cell of 48 formula units, as a film at +3% strain: the number n changes"], "method": "Plane-wave PAW DFT in our DFT code, at 0 K, in a neutral periodic cell of 48 formula units, Al40Zn4Ti4N48, with a smooth cutoff centred at 570 eV (510 in HSE06). Structures were searched with the learned potential PET-MAD, and relaxed on the forces of r²SCAN+rVV10. The cations are in one fixed quasi-random arrangement. The film is a bulk cell with no surfaces, whose plane is held at this strain from the same composition's stress-free wurtzite phase (positive is tensile). Its height is free. Values in r²SCAN, PBEsol and LDA are each relaxed again in that functional, on its own lattice. Gaps are between the last filled and the first empty level on four k-points that include Γ, after a search for lower electronic states, and HSE06's are on the r²SCAN+rVV10 structures. Optical permittivities and Born charges are by perturbation theory, on k-points that our DFT code refines. The ions' harmonic response, the stiffness and the Berry phases are by finite differences on the k-point (¼, ¼, ¼).", "definitions": "Permittivities are relative and at fixed strain, stiffnesses are at fixed field, and piezoelectric constants are the proper ones. All are those of one domain, with no part from moving walls, hopping defects or a change of phase. Axis 3 is c, from a cation to the anion that it bonds along c, and the tensors are averaged about it. d33f = e33/C33 and e31f = e31 − e33·C13/C33 are a clamped film's, kt² = e33²/(e33² + ε₀·ε33·C33), and the sound speed is the longitudinal one at open circuit. Stiffnesses are the slopes of the stress in the strained state, and C13 is that of σ3. The effective polar frequency is that at which one vibration with all the Born charges' strength would give the ions' part of the permittivity. The shifts are means along axis 3, for a field or a strain along it, and linearity is tested only there. Coordinations are Hoppe's effective ones.", "known_errors": ["Mean errors of r²SCAN+rVV10 against measurements at room temperature, with marks that were set beforehand: undoped wurtzites' stiffness, 5% on 15 values (mark 10%); undoped wurtzites' piezoelectric constants, 17% on 6 values (mark 20%); undoped wurtzites' static permittivity, 8% on 5 values (mark 15%); AlScN's stiffness, 5% on 14 values (mark 10%) and 8% on 6 changes with doping (mark 50%); AlScN's piezoelectric constants e, 10% on 11 values (mark 20%) and 22% on 2 changes with doping (mark 50%); AlScN's piezoelectric constants d, 13% on 7 values (mark 30%); d33 in wurtzite alloys other than AlScN, 57% on 4 values (mark 30%), which misses; their gain in d33, 37% on 6 changes with doping (mark 50%); AlN alloys' coupling, 36% on 7 values (mark 30%) and 65% on 2 changes with doping (mark 50%), which misses; AlN alloys' sound speed, 6% on 5 values (mark 7%) and 20% on 3 changes with doping (mark 50%); AlN alloys' static permittivity, 19% on 8 values (mark 20%); wurtzites' optical permittivity, 12% on 11 values (mark 10%) and 37% on 5 changes with doping (mark 50%), which misses.", "For AlN and its alloys alone, the sizes were off by these amounts: static permittivity −35 to +15% (9 values); constants e −13 to +24% (14 values); constants d −22 to +28% (9 values); coupling −4 to +94% (7 values); stiffness −16 to +14% (19 values); optical permittivity −6 to −3% (3 values).", "Most alloys' measured values are films' or resonators', and laboratories differ by up to about half, so that error may not all be the method's. Strained films, GaN's piezoelectric constants and hosts other than AlN, GaN and ZnO weren't checked against measurements.", "Against denser k-meshes, in three alloys, the semilocal permittivities, stiffnesses and e33 moved by 0.2% at most, and the shears' e by under 2%.", "In 8 polar cells VASP, along our DFT code's patterns of shifts, differed on average by 12.6% in the ions' part of ε33, 1.2% in e33 and 0.3% in C33.", "In 12 nitride alloys, the standard deviation between two or three quasi-random arrangements was 0 to 8% in e33, 1 to 12% in d33f and 0 to 5% in ε33."], "phases": {"wurtzite": {"static_permittivity_33": {"r²SCAN+rVV10": 12.84, "r²SCAN": 12.82, "PBEsol": 14.04, "LDA": 13.72}, "static_permittivity_11": {"r²SCAN+rVV10": 9.39, "r²SCAN": 9.45, "PBEsol": 9.99, "LDA": 9.74}, "optical_permittivity_33": {"r²SCAN+rVV10": 5.16, "r²SCAN": 5.14, "PBEsol": 5.69, "LDA": 5.59}, "optical_permittivity_11": {"r²SCAN+rVV10": 4.79, "r²SCAN": 4.78, "PBEsol": 5.23, "LDA": 5.14}, "e33_C_per_m2": {"r²SCAN+rVV10": 2.54, "r²SCAN": 2.45, "PBEsol": 2.73, "LDA": 2.83}, "e31_C_per_m2": {"r²SCAN+rVV10": -0.4, "r²SCAN": -0.36, "PBEsol": -0.46, "LDA": -0.5}, "e15_C_per_m2": {"r²SCAN+rVV10": -0.08, "r²SCAN": -0.06, "PBEsol": -0.11, "LDA": -0.13}, "d33f_pm_per_V": {"r²SCAN+rVV10": 10.46, "r²SCAN": 10.0, "PBEsol": 12.67, "LDA": 12.72}, "e31f_C_per_m2": {"r²SCAN+rVV10": -1.57, "r²SCAN": -1.45, "PBEsol": -1.87, "LDA": -2.01}, "thickness_coupling_kt2_percent": {"r²SCAN+rVV10": 18.9, "r²SCAN": 17.8, "PBEsol": 21.8, "LDA": 22.9}, "C33_GPa": {"r²SCAN+rVV10": 243, "r²SCAN": 246, "PBEsol": 215, "LDA": 223}, "C11_GPa": {"r²SCAN+rVV10": 326, "r²SCAN": 324, "PBEsol": 306, "LDA": 322}, "C12_GPa": {"r²SCAN+rVV10": 107, "r²SCAN": 104, "PBEsol": 106, "LDA": 114}, "C13_GPa": {"r²SCAN+rVV10": 112, "r²SCAN": 109, "PBEsol": 112, "LDA": 119}, "C44_GPa": {"r²SCAN+rVV10": 121, "r²SCAN": 121, "PBEsol": 111, "LDA": 116}, "sound_speed_along_c_km_per_s": {"r²SCAN+rVV10": 9.3, "r²SCAN": 9.31, "PBEsol": 8.93, "LDA": 9.04}, "gap_eV": {"r²SCAN+rVV10": 1.9, "r²SCAN": 1.91, "PBEsol": 1.64, "LDA": 1.61, "HSE06": 2.86}, "lattice_constants_A": {"r²SCAN+rVV10": [3.232, 4.872], "r²SCAN": [3.235, 4.884], "PBEsol": [3.239, 4.866], "LDA": [3.213, 4.823]}, "what_explains_them_in_r²SCAN+rVV10": {"c_over_a": 1.508, "mean_u": 0.3941, "least_and_most_buckling_of_a_column_A": [0.37, 0.57], "volume_per_cation_site_A3": 22.03, "density_g_per_cm3": 3.462, "by_element": {"Al": {"coordination": 4.0, "bond_A": 1.915, "bader_charge_e": 2.5, "born_charge_11_33_e": [2.61, 2.81], "shift_against_N_pm_per_MV_per_cm": 0.28, "shift_against_N_pm_per_percent_of_strain": 1.29}, "Zn": {"coordination": 4.0, "bond_A": 2.061, "bader_charge_e": 1.1, "born_charge_11_33_e": [1.85, 2.12], "shift_against_N_pm_per_MV_per_cm": 0.36, "shift_against_N_pm_per_percent_of_strain": 1.27}, "Ti": {"coordination": 4.0, "bond_A": 1.947, "bader_charge_e": 2.06, "born_charge_11_33_e": [3.38, 4.22], "shift_against_N_pm_per_MV_per_cm": 0.49, "shift_against_N_pm_per_percent_of_strain": 2.13}, "N": {"coordination": 3.9, "bond_A": 1.926, "bader_charge_e": -2.34, "born_charge_11_33_e": [-2.61, -2.87]}}, "mean_stress_in_the_plane_GPa": 11.5, "effective_polar_frequency_11_33_per_cm": [597, 507], "ions'_part_of_the_permittivity_33": {"linear": 7.67, "between fields of ±1 MV/cm": 7.66}, "with_the_ions_clamped": {"e33_C_per_m2": -0.39, "C33_GPa": 392}, "ions'_part_of_e33_C_per_m2": {"linear": 2.92, "between strains of ±0.5%": 2.93}}}}, "changes": {"from": "AlN with Zn on 8.33% of the cation sites and Ti on 8.33% of the cation sites, as a (0001) film at 0% biaxial strain", "the wurtzite phase's static permittivity along c": {"r²SCAN+rVV10": 1.4, "r²SCAN": 1.34, "PBEsol": 1.74, "LDA": 1.71, "methods_agree_on_the_sign": "yes"}, "the wurtzite phase's e33, in C/m²": {"r²SCAN+rVV10": 0.8, "r²SCAN": 0.78, "PBEsol": 0.9, "LDA": 0.91, "methods_agree_on_the_sign": "yes"}, "the wurtzite phase's d33 with its plane clamped, in pm/V": {"r²SCAN+rVV10": 5.22, "r²SCAN": 4.94, "PBEsol": 6.65, "LDA": 6.68, "methods_agree_on_the_sign": "yes"}, "the wurtzite phase's thickness coupling kt², in %": {"r²SCAN+rVV10": 10.7, "r²SCAN": 10.1, "PBEsol": 12.6, "LDA": 13.1, "methods_agree_on_the_sign": "yes"}, "the wurtzite phase's C33, in GPa": {"r²SCAN+rVV10": -88, "r²SCAN": -85, "PBEsol": -89, "LDA": -95, "methods_agree_on_the_sign": "yes"}}, "r²SCAN+rVV10_structure_of_the_wurtzite_phase": {"cell_A": [[9.695, 0.0, 0.0], [0.0, 11.194, 0.0], [0.0, 0.0, 9.745]], "fractional_positions": {"Al": "0.9995 0.9992 0.9995; 0.1669 0.2480 0.9987; 0.0027 0.1639 0.2512; 0.1645 0.4104 0.2509; 0.0001 0.9990 0.5025; 0.1665 0.2461 0.5031; 0.9996 0.1662 0.7507; 0.1640 0.4133 0.7501; 0.0027 0.5008 0.9959; 0.1643 0.7524 0.9962; 0.0007 0.6682 0.2533; 0.1656 0.9222 0.2522; 0.9991 0.5012 0.5042; 0.1618 0.7555 0.5039; 0.9997 0.6679 0.7505; 0.1659 0.9188 0.7523; 0.3334 0.9992 0.9968; 0.5006 0.2497 0.9994; 0.3329 0.1662 0.2509; 0.4990 0.4087 0.2476; 0.4999 0.2454 0.5033; 0.3344 0.1636 0.7518; 0.3327 0.4972 0.0007; 0.4992 0.7523 0.9939; 0.5010 0.9257 0.2538; 0.5017 0.7563 0.5033; 0.5001 0.9185 0.7521; 0.8326 0.2480 0.9959; 0.6644 0.1630 0.2519; 0.6676 0.9991 0.5009; 0.8334 0.2457 0.5024; 0.6655 0.1655 0.7518; 0.8340 0.4165 0.7526; 0.6639 0.4990 0.9931; 0.8366 0.7520 0.9961; 0.8337 0.9225 0.2528; 0.6682 0.4991 0.5043; 0.8366 0.7530 0.5032; 0.6692 0.6683 0.7512; 0.8342 0.9180 0.7520", "Zn": "0.3321 0.0012 0.5035; 0.5024 0.4118 0.7504; 0.3331 0.6711 0.7519; 0.6672 0.0001 0.9993", "Ti": "0.3302 0.6683 0.2341; 0.3325 0.4986 0.4965; 0.8355 0.4141 0.2430; 0.6689 0.6695 0.2441", "N": "0.9993 0.0018 0.1953; 0.1644 0.2492 0.1944; 0.9994 0.1661 0.4458; 0.1593 0.4147 0.4453; 0.9995 0.0025 0.6969; 0.1653 0.2487 0.6978; 0.9995 0.1670 0.9465; 0.1669 0.4162 0.9467; 0.0040 0.5016 0.1953; 0.1610 0.7528 0.1960; 0.9988 0.6645 0.4464; 0.1546 0.9128 0.4420; 0.9995 0.4992 0.6982; 0.1558 0.7557 0.6960; 0.0006 0.6650 0.9473; 0.1648 0.9167 0.9493; 0.3325 0.0009 0.1952; 0.5011 0.2467 0.1964; 0.3320 0.1794 0.4416; 0.5068 0.4154 0.4438; 0.3316 0.9990 0.7108; 0.4995 0.2380 0.6939; 0.3329 0.1681 0.9486; 0.4977 0.4181 0.9617; 0.3307 0.4941 0.2044; 0.5021 0.7552 0.1963; 0.3327 0.6722 0.4380; 0.5098 0.9132 0.4441; 0.3218 0.4956 0.6842; 0.5114 0.7533 0.6946; 0.3318 0.6644 0.9729; 0.4907 0.9111 0.9452; 0.6686 0.0008 0.2083; 0.8345 0.2475 0.1961; 0.6687 0.1674 0.4466; 0.8346 0.4158 0.4409; 0.6692 0.0002 0.6966; 0.8345 0.2520 0.6964; 0.6671 0.1784 0.9438; 0.8348 0.4180 0.9520; 0.6642 0.4984 0.1955; 0.8375 0.7521 0.1964; 0.6689 0.6656 0.4405; 0.8352 0.9159 0.4477; 0.6791 0.5058 0.6951; 0.8341 0.7500 0.6968; 0.6677 0.6665 0.9518; 0.8449 0.9110 0.9438"}}, "run_times": ["one phase's search with PET-MAD, and its r²SCAN+rVV10 relaxations in our DFT code, 2 runs (96 atoms): 166 to 174 s each on 8 vCPUs (AMD EPYC).", "one phase's r²SCAN+rVV10 relaxations in our DFT code as a clamped film, with starts and steps from PET-MAD (96 atoms): 224 s on 8 vCPUs (Intel Xeon).", "r²SCAN+rVV10 relaxations and responses to fields and strains, for 1 phase, in our DFT code (96 atoms): 1,171 s on 16 vCPUs (Intel Xeon 6975P-C).", "the phases relaxed again in r²SCAN, in our DFT code, with steps from PET-MAD (96 atoms): 110 s on 8 vCPUs (Intel Xeon).", "r²SCAN relaxations and responses to fields and strains, for 1 phase, in our DFT code (96 atoms): 502 s on 16 vCPUs (AMD EPYC).", "the phases relaxed again in PBEsol, in our DFT code, with steps from PET-MAD (96 atoms): 131 s on 8 vCPUs (Intel Xeon).", "PBEsol relaxations and responses to fields and strains, for 1 phase, in our DFT code (96 atoms): 424 s on 16 vCPUs (Intel Xeon).", "the phases relaxed again in LDA, in our DFT code, with steps from PET-MAD (96 atoms): 107 s on 8 vCPUs (Intel Xeon).", "LDA relaxations and responses to fields and strains, for 1 phase, in our DFT code (96 atoms): 461 s on 16 vCPUs (Intel Xeon).", "HSE06 single points in our DFT code, with a search for lower electronic states (96 atoms): 136 s on 16 vCPUs (Intel Xeon)."]}